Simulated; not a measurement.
{"formula": "C10H12Br2CuN4O2", "space_group": "P-1", "property": "Bader charges", "method": {"name": "r²SCAN+rVV10, with Bader's analysis of the density", "program": "our DFT code", "known_error": "In our tests on over 100 crystals, our DFT code's and VASP's mean charges of an element differed by 0.01 e in the median, and by about 0.3 e at most, in perchlorates, where our DFT code's match a calculation with all the electrons."}, "notes": ["Sites are numbered by element in the order of the structure's list, and are given only where an element's atoms differ by 0.05 e or more.", "A Bader charge is not an oxidation state: in a salt it's usually smaller, and in an alloy it also counts how the atoms share the space.", "Our own script averages the atoms' charges, and gives any maximum of the density on a bond between two like atoms of a non-metal or metalloid to those atoms.", "The remaining notes are on the crystal's structure and ground state.", "r²SCAN binds monovalent Cu in halides too weakly against divalent Cu and the metal, by 0.3 to 0.5 eV for each Cu atom in our tests against measurement. So it makes the real CuCl, CuBr and CuI unstable, and halides with less Cu too stable.", "Without a U, the gap in r²SCAN+rVV10 of a compound with moments on an open d shell can be several times too narrow.", "r²SCAN+rVV10 can choose the wrong magnetic order, or give one to a crystal that really has none."], "values": {"mean_charges_e": {"Cu": 0.96, "C": 0.66, "O": -1.15, "N": -1.3, "H": 0.09, "Br": -0.57}, "charges_of_unlike_sites_e": {"C1": 0.56, "C2": 0.5, "C3": 0.58, "C4": 1.23, "C5": 0.42, "H1": 0.1, "H2": 0.06, "H3": 0.13, "H4": 0.13, "H5": 0.06, "H6": 0.07}, "mean_basin_volumes_Å3": {"Cu": 11.8, "C": 8.8, "O": 13.6, "N": 13.9, "H": 5.9, "Br": 34.6}}, "structure": {"cell": {"a": 3.866, "b": 7.376, "c": 11.442, "alpha": 88.67, "beta": 88.05, "gamma": 81.06}, "sites": [["Cu", "1a", 0, 0, 0], ["C", "2i", 0.0138, 0.4327, 0.7501], ["C", "2i", 0.0396, 0.3295, 0.8526], ["C", "2i", 0.1347, 0.9085, 0.244], ["C", "2i", 0.1709, 0.7972, 0.3454], ["C", "2i", 0.309, 0.762, 0.5447], ["O", "2i", 0.2887, 0.8709, 0.4386], ["N", "2i", 0.0333, 0.843, 0.146], ["N", "2i", 0.0927, 0.6287, 0.3496], ["H", "2i", 0.0814, 0.57, 0.7495], ["H", "2i", 0.0562, 0.7198, 0.5663], ["H", "2i", 0.1229, 0.3812, 0.9329], ["H", "2i", 0.1922, 0.0475, 0.2425], ["H", "2i", 0.3813, 0.8511, 0.611], ["H", "2i", 0.5074, 0.6404, 0.5351], ["Br", "2i", 0.4342, 0.7737, 0.9038]], "relaxed_in": "r²SCAN+rVV10", "starting_structure": "a measured one from the Crystallography Open Database"}, "ground_state": {"method": "r²SCAN+rVV10", "program": "our DFT code", "energy_above_hull_meV_per_atom": 281, "magnetic_order": "antiferromagnetic"}, "run_times": {"this_property": ["Our DFT code, r²SCAN+rVV10 single point with Bader charges (62 atoms, 75 k-points, spin-polarised): 64 s on 16 vCPUs (AMD EPYC)."]}}